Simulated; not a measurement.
{"formula": "K4Fe2O5", "space_group": "P2_1/c", "property": "infrared spectrum", "method": {"name": "r²SCAN+U (U = 2.5 eV on Fe), from the harmonic vibrations at Γ and the Born charges, with those charges from Berry phases, and with the electronic permittivity in HSE06", "program": "dft", "known_error": "In our tests of r²SCAN on 200 measured infrared and Raman lines of 41 crystals, half of the frequencies were within 1.6% and nine in ten within 7%, soft ones worst, but no intensity was compared with a measurement; none of those tests was on a magnet."}, "notes": ["In our tests HSE06's electronic permittivity was 5% below the measured one in MnO, and 7 to 25% below PBEsol+U's in four oxides.", "By symmetry, the optical modes are 15Ag + 15Bg, seen in Raman spectra alone; and 17Au + 16Bu, seen in infrared spectra alone.", "Only a few kinds of bond are examined in naming a mode's motion, so it may also stretch others.", "The lines are at their harmonic, transverse frequencies. Stability away from Γ wasn't calculated. Intensities are areas, averaged over directions and for a mole of the formula as it's written. A relative one has the largest as 100, and is null where symmetry forbids the line. Brackets give the direction of the field that is absorbed. Only the main shares of the kinetic energy are given.", "The remaining notes are on the crystal's structure and ground state.", "In our tests on oxides, the gap in r²SCAN with a U missed measured ones by 0.5 eV on average, and was about as often too wide as too narrow.", "r²SCAN+U can choose the wrong magnetic order, or give one to a crystal that really has none."], "caution": "Some of these results are doubtful; see the notes after them.", "structure": {"cell": {"a": 6.401, "b": 5.923, "c": 9.972, "beta": 103.51}, "sites": [["K", "4e", 0.2332, 0.1213, 0.4836], ["K", "4e", 0.4043, 0.5913, 0.6629], ["Fe", "4e", 0.0932, 0.6135, 0.3449], ["O", "2a", 0, 0, 0], ["O", "4e", 0.0996, 0.1455, 0.7301], ["O", "4e", 0.3633, 0.7341, 0.403]], "relaxed_in": "r²SCAN+U (U = 2.5 eV on Fe)", "starting_structure": "a calculated one from the Materials Project"}, "values": {"infrared_active_lines": 33, "strongest_line_cm-1": 568, "its_intensity_km_per_mol": 1113, "total_intensity_km_per_mol": 5477, "highest_polar_longitudinal_frequency_cm-1": 715, "lines": [{"frequency_cm-1": 59, "symmetry": "Au (∥ b)", "relative_intensity": 1, "raman_active": false, "kinetic_energy": "K 74%"}, {"frequency_cm-1": 79, "symmetry": "Bu (⊥ b)", "relative_intensity": 5, "raman_active": false, "kinetic_energy": "K 66%, O 24%"}, {"frequency_cm-1": 81, "symmetry": "Ag", "relative_intensity": null, "raman_active": true, "kinetic_energy": "K 39%, O 35%, Fe 26%"}, {"frequency_cm-1": 83, "symmetry": "Ag", "relative_intensity": null, "raman_active": true, "kinetic_energy": "K 94%"}, {"frequency_cm-1": 88, "symmetry": "Bg", "relative_intensity": null, "raman_active": true, "kinetic_energy": "K 76%"}, {"frequency_cm-1": 90, "symmetry": "Au (∥ b)", "relative_intensity": 3, "raman_active": false, "kinetic_energy": "K 55%, O 27%, Fe 18%"}, {"frequency_cm-1": 104, "symmetry": "Bu (⊥ b)", "relative_intensity": 0, "raman_active": false, "kinetic_energy": "K 82%, O 15%"}, {"frequency_cm-1": 109, "symmetry": "Bg", "relative_intensity": null, "raman_active": true, "kinetic_energy": "K 50%, Fe 31%, O 18%"}, {"frequency_cm-1": 112, "symmetry": "Au (∥ b)", "relative_intensity": 0, "raman_active": false, "kinetic_energy": "K 96%"}, {"frequency_cm-1": 120, "symmetry": "Ag", "relative_intensity": null, "raman_active": true, "kinetic_energy": "K 79%"}, {"frequency_cm-1": 125, "symmetry": "Bg", "relative_intensity": null, "raman_active": true, "kinetic_energy": "K 92%"}, {"frequency_cm-1": 132, "symmetry": "Ag", "relative_intensity": null, "raman_active": true, "kinetic_energy": "K 85%"}, {"frequency_cm-1": 135, "symmetry": "Bg", "relative_intensity": null, "raman_active": true, "kinetic_energy": "K 93%"}, {"frequency_cm-1": 136, "symmetry": "Au (∥ b)", "relative_intensity": 0, "raman_active": false, "kinetic_energy": "K 90%"}, {"frequency_cm-1": 143, "symmetry": "Ag", "relative_intensity": null, "raman_active": true, "kinetic_energy": "K 67%, O 19%"}, {"frequency_cm-1": 144, "symmetry": "Bu (⊥ b)", "relative_intensity": 4, "raman_active": false, "kinetic_energy": "K 84%"}, {"frequency_cm-1": 147, "symmetry": "Bg", "relative_intensity": null, "raman_active": true, "kinetic_energy": "K 80%"}, {"frequency_cm-1": 147, "symmetry": "Ag", "relative_intensity": null, "raman_active": true, "kinetic_energy": "K 80%"}, {"frequency_cm-1": 152, "symmetry": "Bu (⊥ b)", "relative_intensity": 12, "raman_active": false, "kinetic_energy": "K 61%, O 20%, Fe 19%"}, {"frequency_cm-1": 154, "symmetry": "Au (∥ b)", "relative_intensity": 2, "raman_active": false, "kinetic_energy": "K 42%, Fe 34%, O 24%"}, {"frequency_cm-1": 158, "symmetry": "Bu (⊥ b)", "relative_intensity": 8, "raman_active": false, "kinetic_energy": "K 55%, Fe 24%, O 22%"}, {"frequency_cm-1": 159, "symmetry": "Au (∥ b)", "relative_intensity": 0, "raman_active": false, "kinetic_energy": "O 49%, K 45%"}, {"frequency_cm-1": 161, "symmetry": "Bu (⊥ b)", "relative_intensity": 2, "raman_active": false, "kinetic_energy": "K 77%"}, {"frequency_cm-1": 171, "symmetry": "Bg", "relative_intensity": null, "raman_active": true, "kinetic_energy": "K 83%"}, {"frequency_cm-1": 176, "symmetry": "Ag", "relative_intensity": null, "raman_active": true, "kinetic_energy": "K 85%"}, {"frequency_cm-1": 177, "symmetry": "Au (∥ b)", "relative_intensity": 1, "raman_active": false, "kinetic_energy": "K 48%, O 44%"}, {"frequency_cm-1": 182, "symmetry": "Bg", "relative_intensity": null, "raman_active": true, "kinetic_energy": "K 83%"}, {"frequency_cm-1": 190, "symmetry": "Au (∥ b)", "relative_intensity": 0, "raman_active": false, "kinetic_energy": "K 45%, Fe 29%, O 26%"}, {"frequency_cm-1": 204, "symmetry": "Bu (⊥ b)", "relative_intensity": 2, "raman_active": false, "kinetic_energy": "K 55%, O 36%"}, {"frequency_cm-1": 208, "symmetry": "Bg", "relative_intensity": null, "raman_active": true, "kinetic_energy": "Fe 53%, O 40%"}, {"frequency_cm-1": 214, "symmetry": "Au (∥ b)", "relative_intensity": 2, "raman_active": false, "kinetic_energy": "K 46%, Fe 32%, O 22%"}, {"frequency_cm-1": 214, "symmetry": "Ag", "relative_intensity": null, "raman_active": true, "kinetic_energy": "Fe 40%, K 36%, O 24%"}, {"frequency_cm-1": 228, "symmetry": "Ag", "relative_intensity": null, "raman_active": true, "kinetic_energy": "O 55%, Fe 32%"}, {"frequency_cm-1": 249, "symmetry": "Bu (⊥ b)", "relative_intensity": 3, "raman_active": false, "kinetic_energy": "O 87%"}, {"frequency_cm-1": 251, "symmetry": "Au (∥ b)", "relative_intensity": 1, "raman_active": false, "kinetic_energy": "O 79%, Fe 17%"}, {"frequency_cm-1": 252, "symmetry": "Ag", "relative_intensity": null, "raman_active": true, "kinetic_energy": "O 65%, Fe 19%, K 16%"}, {"frequency_cm-1": 261, "symmetry": "Bg", "relative_intensity": null, "raman_active": true, "kinetic_energy": "O 64%, Fe 22%"}, {"frequency_cm-1": 266, "symmetry": "Bu (⊥ b)", "relative_intensity": 15, "raman_active": false, "kinetic_energy": "O 62%, Fe 21%, K 17%"}, {"frequency_cm-1": 267, "symmetry": "Au (∥ b)", "relative_intensity": 3, "raman_active": false, "kinetic_energy": "O 69%, Fe 26%"}, {"frequency_cm-1": 268, "symmetry": "Bg", "relative_intensity": null, "raman_active": true, "kinetic_energy": "O 71%, K 15%"}, {"frequency_cm-1": 284, "symmetry": "Bu (⊥ b)", "relative_intensity": 5, "raman_active": false, "kinetic_energy": "O 96%"}, {"frequency_cm-1": 297, "symmetry": "Ag", "relative_intensity": null, "raman_active": true, "kinetic_energy": "O 63%, Fe 33%"}, {"frequency_cm-1": 305, "symmetry": "Bu (⊥ b)", "relative_intensity": 17, "raman_active": false, "kinetic_energy": "O 84%, Fe 15%"}, {"frequency_cm-1": 310, "symmetry": "Au (∥ b)", "relative_intensity": 35, "raman_active": false, "kinetic_energy": "O 85%"}, {"frequency_cm-1": 319, "symmetry": "Ag", "relative_intensity": null, "raman_active": true, "kinetic_energy": "O 63%, Fe 36%"}, {"frequency_cm-1": 322, "symmetry": "Bg", "relative_intensity": null, "raman_active": true, "kinetic_energy": "O 93%"}, {"frequency_cm-1": 329, "symmetry": "Bu (⊥ b)", "relative_intensity": 12, "raman_active": false, "kinetic_energy": "O 78%, Fe 18%"}, {"frequency_cm-1": 330, "symmetry": "Au (∥ b)", "relative_intensity": 12, "raman_active": false, "kinetic_energy": "O 92%"}, {"frequency_cm-1": 345, "symmetry": "Bg", "relative_intensity": null, "raman_active": true, "kinetic_energy": "Fe 57%, O 41%"}, {"frequency_cm-1": 357, "symmetry": "Ag", "relative_intensity": null, "raman_active": true, "kinetic_energy": "O 63%, Fe 36%"}, {"frequency_cm-1": 379, "symmetry": "Au (∥ b)", "relative_intensity": 1, "raman_active": false, "kinetic_energy": "O 81%, Fe 17%"}, {"frequency_cm-1": 412, "symmetry": "Bu (⊥ b)", "relative_intensity": 22, "raman_active": false, "kinetic_energy": "Fe 51%, O 48%"}, {"frequency_cm-1": 413, "symmetry": "Bg", "relative_intensity": null, "raman_active": true, "kinetic_energy": "Fe 50%, O 48%"}, {"frequency_cm-1": 561, "symmetry": "Ag", "relative_intensity": null, "raman_active": true, "kinetic_energy": "O 86%", "motion": "stretches Fe–O"}, {"frequency_cm-1": 562, "symmetry": "Au (∥ b)", "relative_intensity": 96, "raman_active": false, "kinetic_energy": "O 87%", "motion": "stretches Fe–O"}, {"frequency_cm-1": 568, "symmetry": "Bu (⊥ b)", "relative_intensity": 100, "raman_active": false, "kinetic_energy": "O 87%", "motion": "stretches Fe–O"}, {"frequency_cm-1": 597, "symmetry": "Bu (⊥ b)", "relative_intensity": 94, "raman_active": false, "kinetic_energy": "O 77%, Fe 23%", "motion": "stretches Fe–O"}, {"frequency_cm-1": 599, "symmetry": "Au (∥ b)", "relative_intensity": 24, "raman_active": false, "kinetic_energy": "O 78%, Fe 22%", "motion": "stretches Fe–O"}, {"frequency_cm-1": 617, "symmetry": "Bg", "relative_intensity": null, "raman_active": true, "kinetic_energy": "O 76%, Fe 24%", "motion": "stretches Fe–O"}, {"frequency_cm-1": 647, "symmetry": "Ag", "relative_intensity": null, "raman_active": true, "kinetic_energy": "O 81%, Fe 19%", "motion": "stretches Fe–O"}, {"frequency_cm-1": 672, "symmetry": "Bg", "relative_intensity": null, "raman_active": true, "kinetic_energy": "O 96%", "motion": "stretches Fe–O"}, {"frequency_cm-1": 705, "symmetry": "Bu (⊥ b)", "relative_intensity": 5, "raman_active": false, "kinetic_energy": "O 99%", "motion": "stretches Fe–O"}, {"frequency_cm-1": 708, "symmetry": "Au (∥ b)", "relative_intensity": 0, "raman_active": false, "kinetic_energy": "O 92%", "motion": "stretches Fe–O"}]}, "ground_state": {"method": "r²SCAN+U", "program": "dft", "energy_above_hull_meV_per_atom": 0, "magnetic_order": "antiferromagnetic"}, "notes_on_the_results": {"notes": ["The second strongest line, at 562 cm⁻¹, is 96% as strong as the strongest, so a small error could make them change places.", "The Born charges, as means over directions and each element's atoms, are 1.16 for K, 2.61 for Fe and −1.97 for O. A line's dipole needn't follow from the mean Born charges, since their principal values run from −3.56 to −1.11 for O.", "The remaining notes are on the crystal's structure and ground state.", "Learned potentials relaxed some other structures of this formula and put them higher, and DFT didn't calculate them, so one may still be lower."]}, "run_times": {"this_property": ["r²SCAN+U finite-difference Γ-point phonons with their ground state (22 atoms, 24 k-points, spin-polarised): 6.7 min on 16 vCPUs (AMD EPYC).", "r²SCAN+U single point with Berry-phase polarisation, 34 runs (22 atoms, 48 k-points, spin-polarised): 14 to 33 s each on 16 vCPUs (AMD EPYC), summing to 13 min.", "HSE06 single point (22 atoms, 8 k-points, spin-polarised): 27 s on 16 vCPUs (AMD EPYC).", "HSE06 DFPT permittivity and Born charges with their ground state (22 atoms, 8 k-points, further k-points of its own for the field's response, spin-polarised): 4.9 min on 32 vCPUs (Intel Xeon).", "Together these used 8.1 vCPU-hours."]}}